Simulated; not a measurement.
{"material": "amorphous SiO₂/largely crystalline HfO₂ with an oxide layer of 50% Ca and 50% Sc", "family": "dipole layers between amorphous silica and largely crystalline hafnia", "design": {"dopant": "Sc", "codopant": "Ca", "share": 50}, "added_cations_1e14_per_cm2": {"Ca": 3.63, "Sc": 3.63}, "method": "Learned potentials made this structure. NEP89 quenched the two films, and PET-MAD relaxed them, and then, with every mass set to 25 u, melted the middle of the stack at 5000 K, held it at 3200 K for 4.5 ps, cooled it to 1400 K in 9 ps and then to 100 K, and relaxed it. r²SCAN at 500 eV (PAW, Γ point, dipole correction) then relaxed it for up to 12 steps, towards 0.12 eV/Å. Atoms tagged 0 stayed where the potentials put them, and those tagged 2 moved as one body. The undoped stacks' and crystalline oxides' values were calculated beforehand in the DFT code, with the same PAW files. A threshold shift is the vacuum step of a blank, which is the same stack with a layer of HfO₂, less this stack's.", "check_against_measurements": "This method missed its check: for six elements, differences between mean shifts were 0.32 V off, where 0.25 was allowed and predicting no change gives 0.44. That supports a large change's direction, and not its size. The other quantities are unchecked. No measured shift was compared for Ca. Measured with Sc alone, in other stacks: −0.05 V for a whole film of its oxide, with fixed charge taken out (Adachi et al., ECS Transactions 11(4), 157, 2007).", "limits": "There is no silicon channel, gate metal or fixed charge, and the layer was put at the interface by hand. The potentials have no explicit long-range electrostatics. PET-MAD's energies favour large dipoles more than r²SCAN's do, so it probably exaggerates differences between layers. The slab's free faces can set its gap. The melt's height is fixed by an assumed volume for each oxide, which the added thickness mostly repeats.", "note": "This is one small glass. Its step scatters from glass to glass by 0.6 to 1.2 V, depending on the layer, so only the mean of many is a prediction. A state's shares are as the DFT code divides it among the atoms, and another division would give other shares.", "zero_of_the_shifts": "The blank only adds HfO₂ to HfO₂, which should shift nothing, yet its vacuum step lies 0.26 ± 0.05 V from that of the stack with no layer, for an unknown cause. So the zero of these shifts is unsure by about that much, and those from the blank were mostly more negative than the measured ones.", "threshold_shift_of_all_cells_V": {"mean": -0.496, "standard_error": 0.076, "cells": 128, "mean_from_the_stack_with_no_layer": -0.231}, "r2SCAN": {"vacuum_step_hafnia_less_silica_eV": -0.772, "slab_gap_eV": 4.434, "highest_filled_state_shares": {"Si": 0.0, "O": 0.95, "Hf": 0.04, "Sc": 0.01, "Ca": 0.0}, "lowest_empty_state_shares": {"Si": 0.0, "O": 0.41, "Hf": 0.59, "Sc": 0.0, "Ca": 0.0}, "threshold_shift_V": -1.069, "largest_force_left_eV_per_angstrom": 0.107, "dopants": {"Ca": {"effective_coordination_number": 5.14, "oxygen_bond_angstrom": 2.394, "share_of_its_oxygens_on_Si": 0.65, "share_of_its_oxygens_on_Hf": 0.35}, "Sc": {"effective_coordination_number": 5.19, "oxygen_bond_angstrom": 2.118, "share_of_its_oxygens_on_Si": 0.33, "share_of_its_oxygens_on_Hf": 0.71}}, "Si_O_Si_bridges": 42, "oxygens_on_one_Si": 11, "O_O_bonds": 0}, "structure_from_the_learned_potentials": {"cell_angstrom": [10.5, 10.5, 29.0], "elements": "Si O O O O Si Si O O O Si O Si O O Si Si O Si Si O O O O O O O Si O O Si O O O O O O O Si O Si Si O O Si O Si O O O O Si O O O O Si O O O Si O O Si O O Si O O Si Si Si O O O O Hf O O Hf Hf O O O O O Hf O O O O O Hf O O O Hf O O O O O O Hf O O Hf Hf Hf O O O O O Hf O O Hf Hf Hf O O Hf O O Hf O O O O Hf Hf O O Hf O Hf O Hf Hf O Hf Hf O Sc Ca Ca O O O Ca O Ca Sc O O O O Sc O Sc O", "tags": "111110100100100011010101010011010011110010011010100100100001111001011011112111211211121112121122212211112122121221111112222221212122112222122222111111111111111111", "positions_angstrom": [[10.294, 2.646, 12.126], [5.568, 10.374, 13.858], [3.066, 8.982, 10.96], [7.024, 9.036, 12.2], [7.682, 4.503, 12.405], [1.683, 9.349, 6.075], [9.102, 7.026, 9.704], [3.358, 4.165, 8.671], [4.925, 0.256, 5.833], [9.072, 6.317, 13.734], [9.61, 0.079, 6.259], [5.833, 0.377, 8.299], [3.959, 4.309, 13.504], [0.012, 7.313, 8.951], [5.95, 8.423, 5.503], [5.747, 9.278, 8.569], [7.9, 1.924, 10.148], [2.454, 4.316, 12.837], [7.364, 8.308, 6.347], [6.474, 3.412, 12.231], [2.105, 6.207, 7.918], [10.382, 4.373, 12.387], [8.967, 1.576, 6.081], [9.536, 9.917, 12.342], [4.511, 8.769, 7.624], [5.406, 8.76, 10.056], [7.072, 8.589, 7.931], [4.584, 9.181, 6.03], [7.692, 0.351, 10.502], [1.121, 2.482, 11.246], [1.116, 0.447, 8.38], [5.043, 4.186, 12.286], [8.209, 4.13, 6.772], [3.106, 8.949, 5.352], [0.142, 9.009, 14.804], [1.215, 6.713, 12.488], [6.583, 2.722, 10.712], [2.598, 0.644, 12.351], [8.014, 2.541, 7.003], [8.266, 6.064, 8.672], [6.59, 9.142, 13.751], [0.682, 6.831, 7.547], [0.907, 7.991, 6.468], [1.224, 0.162, 9.987], [4.221, 7.286, 13.714], [1.533, 2.036, 8.365], [8.332, 9.581, 11.35], [8.243, 2.182, 8.575], [1.623, 5.107, 10.402], [2.145, 10.183, 7.387], [6.48, 2.259, 6.596], [2.078, 1.216, 10.958], [10.131, 0.107, 7.817], [10.202, 5.732, 6.891], [8.588, 8.465, 10.198], [7.892, 6.78, 6.178], [8.597, 5.654, 7.122], [3.987, 2.076, 7.405], [8.492, 9.428, 5.94], [9.213, 6.165, 11.052], [1.414, 5.25, 12.014], [3.796, 6.544, 9.782], [9.093, 2.466, 11.087], [5.31, 1.259, 7.037], [0.48, 10.253, 5.381], [4.129, 5.756, 14.242], [3.064, 2.584, 8.603], [3.378, 1.786, 10.055], [4.557, 7.249, 12.13], [2.675, 5.5, 9.238], [4.112, 7.846, 10.687], [8.99, 5.409, 12.435], [7.259, 0.987, 15.981], [0.213, 4.866, 20.028], [2.007, 9.334, 21.834], [9.009, 2.038, 17.943], [7.302, 0.907, 17.94], [3.745, 2.426, 19.556], [9.006, 9.334, 21.833], [3.817, 0.956, 18.0], [2.025, 8.98, 19.618], [3.758, 9.007, 23.647], [3.762, 10.22, 19.932], [2.001, 5.096, 18.12], [9.054, 4.684, 17.969], [2.003, 1.361, 21.633], [0.034, 6.035, 18.344], [3.464, 7.385, 16.839], [3.853, 0.781, 16.013], [5.506, 4.082, 21.833], [7.249, 4.783, 19.969], [9.007, 4.085, 21.836], [5.376, 8.835, 19.686], [5.422, 4.797, 17.948], [3.756, 1.315, 23.587], [0.255, 6.567, 23.598], [3.758, 10.446, 22.116], [8.734, 7.117, 18.816], [7.257, 6.566, 23.592], [2.008, 4.085, 21.831], [0.292, 10.199, 19.961], [7.268, 9.661, 20.021], [2.026, 2.076, 17.762], [5.526, 3.442, 19.469], [0.259, 3.756, 23.646], [0.546, 7.697, 19.393], [5.506, 7.861, 23.223], [0.256, 10.448, 22.117], [9.194, 7.513, 15.282], [7.255, 3.756, 23.648], [0.197, 0.927, 16.008], [0.256, 9.009, 23.646], [9.004, 1.362, 21.636], [3.786, 4.874, 20.03], [3.892, 6.114, 18.351], [3.572, 7.688, 19.637], [4.034, 3.08, 14.531], [8.969, 3.383, 19.543], [9.147, 8.846, 19.611], [9.006, 7.862, 23.224], [9.008, 6.613, 21.639], [3.758, 6.565, 23.595], [5.506, 2.61, 23.222], [5.504, 1.361, 21.636], [0.256, 1.315, 23.589], [2.019, 3.514, 19.465], [7.255, 9.007, 23.647], [0.31, 2.418, 19.583], [5.504, 6.609, 21.639], [1.954, 9.787, 17.776], [9.006, 2.61, 23.222], [2.006, 7.863, 23.227], [5.805, 7.277, 18.524], [9.011, 9.978, 17.993], [0.257, 5.2, 22.124], [5.507, 9.332, 21.831], [3.757, 5.199, 22.122], [7.257, 1.314, 23.594], [0.219, 0.952, 18.014], [7.257, 5.197, 22.121], [2.005, 6.613, 21.642], [2.007, 2.61, 23.219], [7.258, 10.448, 22.12], [3.756, 3.756, 23.647], [9.512, 0.239, 14.57], [5.725, 8.272, 16.496], [1.34, 8.929, 12.49], [10.267, 1.904, 13.523], [5.511, 2.077, 17.78], [6.521, 2.296, 13.357], [2.103, 1.9, 15.118], [5.53, 9.971, 18.027], [4.77, 0.207, 11.676], [1.899, 8.332, 16.011], [7.658, 6.916, 16.36], [7.925, 9.145, 14.691], [0.298, 6.997, 16.494], [7.212, 2.264, 19.607], [5.556, 1.577, 15.04], [5.692, 7.85, 14.271], [7.303, 5.876, 18.109], [3.0, 8.218, 14.228]]}, "structure_after_r2SCAN": {"cell_angstrom": [10.5, 10.5, 29.0], "elements": "Si O O O O Si Si O O O Si O Si O O Si Si O Si Si O O O O O O O Si O O Si O O O O O O O Si O Si Si O O Si O Si O O O O Si O O O O Si O O O Si O O Si O O Si O O Si Si Si O O O O Hf O O Hf Hf O O O O O Hf O O O O O Hf O O O Hf O O O O O O Hf O O Hf Hf Hf O O O O O Hf O O Hf Hf Hf O O Hf O O Hf O O O O Hf Hf O O Hf O Hf O Hf Hf O Hf Hf O Sc Ca Ca O O O Ca O Ca Sc O O O O Sc O Sc O", "tags": "111110100100100011010101010011010011110010011010100100100001111001011011112111211211121112121122212211112122121221111112222221212122112222122222111111111111111111", "positions_angstrom": [[10.335, 2.631, 12.07], [5.753, 10.305, 13.894], [3.137, 8.99, 10.988], [7.11, 9.022, 12.119], [7.718, 4.446, 12.406], [1.683, 9.349, 6.075], [9.1, 7.028, 9.689], [3.358, 4.165, 8.671], [4.925, 0.256, 5.833], [9.16, 6.264, 13.668], [9.61, 0.079, 6.259], [5.833, 0.377, 8.299], [4.027, 4.306, 13.466], [0.012, 7.313, 8.951], [5.95, 8.423, 5.503], [5.747, 9.278, 8.569], [7.919, 1.937, 10.132], [2.497, 4.282, 12.844], [7.364, 8.308, 6.347], [6.48, 3.404, 12.145], [2.105, 6.207, 7.918], [10.424, 4.351, 12.325], [8.967, 1.576, 6.081], [9.629, 9.925, 12.227], [4.511, 8.769, 7.624], [5.445, 8.747, 10.047], [7.072, 8.589, 7.931], [4.584, 9.181, 6.03], [7.703, 0.37, 10.48], [1.17, 2.454, 11.209], [1.116, 0.447, 8.38], [5.072, 4.207, 12.212], [8.209, 4.13, 6.772], [3.106, 8.949, 5.352], [0.335, 9.034, 14.674], [1.267, 6.688, 12.508], [6.611, 2.775, 10.619], [2.678, 0.685, 12.365], [8.014, 2.541, 7.003], [8.266, 6.064, 8.672], [6.758, 9.082, 13.682], [0.682, 6.831, 7.547], [0.907, 7.991, 6.468], [1.284, 0.139, 9.979], [4.369, 7.262, 13.633], [1.533, 2.036, 8.365], [8.401, 9.599, 11.278], [8.243, 2.182, 8.575], [1.642, 5.104, 10.41], [2.145, 10.183, 7.387], [6.48, 2.259, 6.596], [2.143, 1.196, 10.943], [10.131, 0.107, 7.817], [10.202, 5.732, 6.891], [8.608, 8.485, 10.122], [7.892, 6.78, 6.178], [8.597, 5.654, 7.122], [3.987, 2.076, 7.405], [8.492, 9.428, 5.94], [9.202, 6.155, 11.024], [1.455, 5.226, 12.028], [3.795, 6.556, 9.751], [9.134, 2.477, 11.034], [5.31, 1.259, 7.037], [0.48, 10.253, 5.381], [4.207, 5.75, 14.192], [3.064, 2.584, 8.603], [3.417, 1.779, 10.034], [4.658, 7.18, 12.048], [2.675, 5.5, 9.238], [4.156, 7.84, 10.664], [9.02, 5.361, 12.386], [7.713, 0.98, 15.731], [0.552, 4.865, 19.778], [2.346, 9.356, 21.568], [9.351, 1.964, 17.788], [7.646, 0.86, 17.723], [4.119, 2.412, 19.296], [9.344, 9.356, 21.566], [4.115, 0.926, 17.77], [2.362, 8.938, 19.41], [4.096, 9.03, 23.38], [4.09, 10.204, 19.682], [2.335, 5.089, 17.89], [9.388, 4.628, 17.728], [2.342, 1.383, 21.366], [0.356, 5.997, 18.093], [3.76, 7.408, 16.629], [4.067, 0.728, 15.8], [5.845, 4.104, 21.566], [7.574, 4.756, 19.723], [9.346, 4.108, 21.57], [5.707, 8.818, 19.45], [5.747, 4.774, 17.668], [4.095, 1.337, 23.321], [0.594, 6.589, 23.331], [4.097, 10.468, 21.85], [9.068, 7.064, 18.612], [7.595, 6.588, 23.326], [2.346, 4.107, 21.565], [0.614, 10.18, 19.709], [7.608, 9.696, 19.736], [2.347, 2.064, 17.606], [5.854, 3.451, 19.197], [0.598, 3.778, 23.38], [0.886, 7.694, 19.079], [5.845, 7.883, 22.956], [0.594, 10.47, 21.851], [9.472, 7.516, 15.122], [7.594, 3.778, 23.382], [0.507, 0.919, 15.849], [0.594, 9.031, 23.38], [9.343, 1.384, 21.37], [4.136, 4.865, 19.768], [4.217, 6.1, 18.09], [3.907, 7.67, 19.388], [4.182, 3.072, 14.468], [9.3, 3.356, 19.319], [9.483, 8.816, 19.343], [9.344, 7.884, 22.957], [9.346, 6.635, 21.372], [4.096, 6.587, 23.328], [5.844, 2.632, 22.956], [5.843, 1.383, 21.37], [0.595, 1.337, 23.323], [2.362, 3.506, 19.226], [7.593, 9.029, 23.381], [0.647, 2.422, 19.393], [5.843, 6.631, 21.373], [2.288, 9.79, 17.578], [9.345, 2.632, 22.956], [2.344, 7.885, 22.96], [6.137, 7.24, 18.323], [9.334, 9.892, 17.697], [0.595, 5.222, 21.857], [5.846, 9.354, 21.564], [4.096, 5.221, 21.855], [7.596, 1.336, 23.327], [0.594, 0.935, 17.836], [7.596, 5.22, 21.854], [2.344, 6.635, 21.375], [2.345, 2.632, 22.952], [7.596, 10.47, 21.853], [4.095, 3.778, 23.38], [9.589, 0.313, 14.603], [6.073, 8.242, 16.319], [1.371, 8.912, 12.457], [10.307, 1.909, 13.468], [5.84, 2.018, 17.391], [6.49, 2.199, 13.178], [2.314, 1.73, 14.697], [5.852, 9.947, 17.785], [4.898, 0.186, 11.762], [2.145, 8.346, 15.855], [7.954, 6.908, 16.206], [8.096, 9.074, 14.597], [0.605, 6.955, 16.265], [7.496, 2.24, 19.324], [5.775, 1.58, 15.023], [5.87, 7.763, 14.143], [7.636, 5.837, 17.877], [3.174, 8.255, 14.076]]}, "run_times": ["melt and quench of 2 cells with the learned potential PET-MAD, 64 runs (162 atoms): 2,606 to 8,072 s each on 4 vCPUs (AMD EPYC, Intel Xeon).", "r²SCAN relaxation, 128 runs (162 atoms): 84 to 991 s each on 16 vCPUs (AMD EPYC, Intel Xeon).", "HSE06 single point, 4 runs (162 atoms): 425 to 813 s each on 16 vCPUs (AMD EPYC, Intel Xeon)."]}